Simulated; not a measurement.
{"formula": "CsMgBiPo3", "space_group": "P2_1/m", "property": "relaxed structure and formation energy", "method": {"name": "r²SCAN+rVV10", "program": "dft", "known_error": "On compounds with a large volume per atom in our tests, it missed measured formation enthalpies by 0.06 eV per atom and volumes by 1.7% on average."}, "notes": ["A learned potential took the relaxation's first steps, and DFT finished it. No distortion of lower symmetry was looked for, except any that an order of spins or orbitals brings, so the crystal may be unstable against one.", "The values with spin–orbit coupling rest on a further run, with no atom moved. All the others leave it out. In our tests on four compounds of Pb, formation energies lay 0.12 eV per atom below measured enthalpies on average without the coupling, and 0.03 below with it.", "The hull is built from a list of measured and predicted phases of these elements, in the same method. Most of those were relaxed by a learned potential and then loosely by DFT, which in a few left the potential's cell as it was.", "Without spin–orbit coupling, which lowers free atoms of Tl, Pb, Bi and Po, the cohesive energy is too high.", "The density takes Po's mass number as 209.", "A label such as Po1 counts that element's sites, in the structure's order.", "Our list of phases has no other structure of this formula, so none was compared.", "Nearly all the compounds of Po from which the hull is built are copies of like elements' compounds, so a missing competing phase is likelier than usual.", "Polonium has no stable isotope, so this crystal is radioactive.", "Its two gaps alone don't show whether spin–orbit coupling has inverted the bands.", "Without spin–orbit coupling, the gap in r²SCAN+rVV10 of a compound of Pb, Bi or Po can be far wider than the real one, as it is in PbTe and Bi₂Te₃.", "With spin–orbit coupling a gap in r²SCAN+rVV10 is usually too narrow, unless the bands are inverted, so it needn't be nearer the real one than the gap without."], "structure": {"cell": {"a": 10.318, "b": 4.663, "c": 11.065, "beta": 109.37}, "sites": [["Cs", "2e", 0.2188, 0.25, 0.2558], ["Mg", "2e", 0.0827, 0.25, 0.6155], ["Bi", "2e", 0.674, 0.25, 0.1199], ["Po", "2e", 0.1102, 0.25, 0.8828], ["Po", "2e", 0.5232, 0.25, 0.8319], ["Po", "2e", 0.7907, 0.25, 0.4569]], "relaxed_in": "r²SCAN+rVV10", "before_relaxation": {"source": "a guess, made by putting other elements into another crystal's structure, with its cell estimated from like compounds, by learned potentials and a fit to DFT's volumes", "space_group": "P2_1/m", "cell": {"a": 10.726, "b": 4.711, "c": 11.349, "beta": 109.85}, "sites": [["Cs", "2e", 0.2039, 0.25, 0.2438], ["Mg", "2e", 0.0926, 0.25, 0.6163], ["Bi", "2e", 0.6678, 0.25, 0.1235], ["Po", "2e", 0.1181, 0.25, 0.8769], ["Po", "2e", 0.5324, 0.25, 0.8424], ["Po", "2e", 0.8057, 0.25, 0.4724]]}}, "values": {"formation_energy_eV_per_atom": -0.664, "energy_above_hull_meV_per_atom": 12, "cohesive_energy_eV_per_atom": 2.74, "band_gap_eV": 1.24, "gap_is_direct": false, "least_direct_gap_eV": 1.39, "density_g_per_cm3": 6.57, "volume_Å3_per_atom": 41.85, "magnetic_order": "none", "formation_energy_with_spin_orbit_eV_per_atom": -0.559, "band_gap_with_spin_orbit_eV": 0.22, "least_direct_gap_with_spin_orbit_eV": 0.22, "dimensions_of_bonding": 3, "is_polar": false, "nearest_neighbours_Å": {"Mg–Po": 2.88, "Bi–Po": 3.05, "Cs–Po": 3.9}, "neighbours": {"Cs": "7 Po (3 at 3.90, 2 at 3.97 and 2 at 3.98 Å)", "Mg": "4 Po (1 at 2.88, 2 at 2.91 and 1 at 2.94 Å) and 2 Mg at 3.46 Å", "Bi": "6 Po at 3.05 to 3.52 Å", "Po1": "1 Mg at 2.88 Å, 2 Bi at 3.23 Å and 3 Cs (1 at 3.90 and 2 at 3.98 Å)", "Po2": "3 Bi (1 at 3.05 and 2 at 3.25 Å) and 2 Cs at 3.90 Å", "Po3": "3 Mg (2 at 2.91 and 1 at 2.94 Å), 1 Bi at 3.52 Å and 2 Cs at 3.97 Å"}, "shortest_distances_of_other_pairs_Å": {"Mg–Bi": 3.93}, "lowest_mixture_of_other_formulas": [{"formula": "Cs2Mg3Po4", "space_group": "Ibam", "share_of_atoms": 0.5, "formation_energy_eV_per_atom": -1.002, "structure_is_by_analogy": true}, {"formula": "Bi2Po3", "space_group": "R-3m", "share_of_atoms": 0.278, "formation_energy_eV_per_atom": -0.162, "structure_is_by_analogy": true}, {"formula": "CsBiPo2", "space_group": "R-3m", "share_of_atoms": 0.222, "formation_energy_eV_per_atom": -0.582, "structure_is_by_analogy": true}], "energy_above_that_mixture_meV_per_atom": 12}, "notes_on_the_results": {"notes": ["The formation energy is relative to bcc Cs, hcp Mg, rhombohedral Bi and simple cubic Po.", "The relaxed crystal is itself among the listed phases, one built by analogy with a form of CsBiMgTe₃.", "No moments survive from a start with parallel spins.", "The band gap is indirect, from a point near k = (0.01, 0.19, 0.44) to the zone-boundary point k = (0.5, 0, 0). The least direct gap lies at the zone-boundary point k = (0.5, 0, −0.5). Here k is in the reciprocal axes of the conventional cell."]}, "run_times": {"relaxation_and_ground_state": ["The learned potential PET-MAD, first guess at the structure, which DFT may not use (12 atoms): 10 s on 4 vCPUs (Intel Xeon).", "r²SCAN+rVV10 single point, 2 runs (12 atoms): 17 s (16 k-points) and 72 s (24 k-points, spin-polarised) on 4 vCPUs (AMD EPYC).", "r²SCAN+rVV10 relaxation, 2 runs (12 atoms): 27 s (72 k-points, 2 steps) and 2.3 min (24 k-points, 22 steps) on 16 vCPUs (AMD EPYC).", "r²SCAN+rVV10 single point with band energies, 2 runs (12 atoms, 24 k-points): 18 s (bands at 74 k-points) and 31 s (bands at 26 k-points) on 16 vCPUs.", "r²SCAN+rVV10 single point with band energies, 2 runs (12 atoms, 24 k-points, bands at 15 k-points): 27 to 29 s each on 4 vCPUs (AMD EPYC).", "r²SCAN+rVV10+SOC single point with band energies, 2 runs (12 atoms, 16 k-points): 78 s (bands at 13 k-points) and 14 min (with a search for the band edges over many further k-points) on 16 vCPUs (AMD EPYC).", "Together these used 5.1 vCPU-hours."]}}